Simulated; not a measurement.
{"formula": "GdPt2Si", "space_group": "Pnma", "property": "electric field gradients and quadrupole couplings", "method": {"name": "r²SCAN", "program": "dft", "known_error": "These runs use the DFT code's usual PAW data, as the ground state did."}, "notes": ["The gradients are for atoms at rest. Vzz is the tensor's principal value of largest size. A coupling is the size of eQVzz/h, for the isotope's tabulated quadrupole moment Q (Stone, IAEA, INDC(NDS)-0833, 2021).", "Spin–orbit coupling is left out, which can move the gradients at and beside Gd and Pt. In our tests it moved some heavy elements' by next to nothing, and Bi's in Bi₂Se₃ by over half.", "The gradient at Gd is less sure than the known error says: in our tests on three metals, Gd's was 0.4 to 1.6 times the measured one.", "We haven't compared a gradient at Pt with measurement, so the known error doesn't cover it.", "The gradients are those of the magnetic state, whose order, uneven filling of the orbitals or slight distortion can give a site a gradient or an asymmetry that the structure's symmetry forbids. Where it makes a site's atoms differ, the largest is given. An NQR line leaves out the hyperfine field of that order, which would split it.", "The remaining notes are on the crystal's structure and ground state.", "r²SCAN can choose the wrong magnetic order in a metal."], "caution": "Some of these results are doubtful; see the notes after them.", "structure": {"cell": {"a": 7.387, "b": 6.91, "c": 5.561}, "sites": [["Gd", "4c", 0.0271, 0.25, 0.1383], ["Pt", "8d", 0.1786, 0.0512, 0.5911], ["Si", "4c", 0.377, 0.25, 0.861]], "relaxed_in": "r²SCAN", "starting_structure": "a calculated one from the Materials Project"}, "values": {"sites": {"Gd": {"Vzz_1e21_V_per_m2": -8.74, "asymmetry": 0.3, "isotope": "155Gd", "quadrupole_coupling_size_MHz": 268, "highest_NQR_line_MHz": 136}, "Pt": {"Vzz_1e21_V_per_m2": -18.1, "asymmetry": 0.53, "Vzz_axis": "at 21° to its shortest bond (to Si)"}, "Si": {"Vzz_1e21_V_per_m2": 1.9, "asymmetry": 0.41}}}, "ground_state": {"method": "r²SCAN", "program": "dft", "energy_above_hull_meV_per_atom": 3, "magnetic_order": "ferromagnetic", "kind_of_order_is_decided_in_this_method": false}, "notes_on_the_results": {"notes": ["By Löwdin's projections in the DFT code, Pt's d orbitals hold 8.99 electrons, and dxy + dx²−y² − (dxz + dyz)/2 − dz² is +0.11, with z along the axis of Vzz. These counts move charge from anions to cations, so they compare only between sites with like neighbours, and to about 0.03 electron. A positive imbalance makes Vzz more positive, but uneven p orbitals, which aren't counted, often outweigh it.", "The gradient at Pt is what is left of large parts that cancel.", "At Gd and Si, a coarser mesh of k-points may change the gradient by up to a quarter, or by 0.04 × 10²¹ V/m² where it is small.", "The remaining notes are on the crystal's structure and ground state.", "The magnetic order is undecided, since the lowest states are too close to rank with confidence."]}, "run_times": {"this_property": ["r²SCAN single point with electric field gradients (16 atoms, 672 k-points, spin-polarised): 1.9 min on 16 vCPUs (Intel Xeon).", "r²SCAN single point with electric field gradients on a coarser k-mesh as a check (16 atoms, 300 k-points, spin-polarised): 1.8 min on 16 vCPUs (Intel Xeon).", "r²SCAN single point (16 atoms, 360 k-points, spin-polarised): 99 s on 16 vCPUs (AMD EPYC).", "Together these used 85 vCPU-minutes."]}}